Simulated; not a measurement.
{"subject": "A step of wet etching: the Si–B bond of SiF₃–BH₃⁻, attacked in water by F⁻, with 3 further water molecules", "context": "The cluster is a free molecule that stands for one site of boron-doped silicon, with no lattice to hold it. The etchant is met in ammonium fluoride and buffered HF. Clusters and etchants are crossed systematically, so this needn't be a workable etch, and one step's rate isn't a film's etch rate.", "cluster_smiles": "F[Si:1](F)(F)[BH3-:2]", "etchant_smiles": "[F-:3]", "numbered_atoms": "1 is the centre, 2 leaves it, and 3 or an atom like it attacks. Protons on N, O, S and halogens are free to move, so the names are of the starting forms.", "total_charge": -2, "method": {"search": "A learned potential (OrbMol-v2), with a correction for the solvent that we fitted to DFT, searched at random for the complexes, intermediates and saddles, with protons passing directly or by way of the other molecules. It kept only paths on which the named etchant breaks the named bond, though a water may bind the centre too, and which leave the cluster's other bonds whole. So an attack by another of the molecules, on another bond or on a capping group may be faster. Most of that search ran on a quicker network that we taught to copy the potential, which then refined the lowest. All structures are closed shells, so no path by way of radicals, or of the solid's own electrons and holes, was searched.", "structures_and_vibrations": "B3LYP-D4 in PySCF, in a C-PCM continuum of water with SMD's radii (but at least 2 Å for metals), then converged the lowest candidates, followed each saddle downhill to both its ends by relaxations in short steps, and gave the vibrations, by differences of its forces. Its basis is def2-SVP on H to F, and def2-TZVP on heavier atoms without the main groups' f functions, with diffuse functions on N, chalcogens and halogens. Every structure, vibration and energy here is from DFT or beyond. ", "energies": "Final energies are single points by PySCF, in the def2-TZVPD basis with density fitting, in SMD's continuum of water at 25 °C, with SMD18's radii for Br and I and at least 2 Å for each metal. Elements past Kr have def2's scalar-relativistic core potentials, and there is no other relativity, no spin–orbit coupling and no counterpoise correction. The second continuum is C-PCM, with 1.2 times the van der Waals radii (1.32 Å for H, and at least 2.4 Å for metals) and no surface tensions. The values in a vacuum are on the same structures. There most ions with two or more negative charges don't bind their last electrons, which only the basis holds in. CCSD(T) is a composite estimate of its basis limit in a vacuum, with ωB97M-V's solvation energy added: Hartree–Fock in quadruple zeta, MP2's correlation extrapolated from triple and quadruple zeta (both by PySCF), and Psi4's DLPNO-CCSD(T) less its local MP2 in triple zeta, with its normal cut-offs, but for a tight one on pairs and looser ones on triples. The bases are jun-cc-pV(n+d)Z for H, B to F and Al to Cl, cc-pwCVnZ for the d block, and aug-cc-pwCVnZ less its highest diffuse shell for the heavier p block, with core potentials from Cu on. The d block's outer cores and the heavier p block's d shells are correlated, and other cores are frozen. On 14 small reactions of ours, the local approximation was 0.014 eV (0.6% of their mean size) from canonical CCSD(T) on average, and at most 0.04 eV (3%), and bound every complex a little too weakly.", "charges_and_bond_orders": "Charges, Wiberg's bond orders (both in intrinsic atomic orbitals) and frontier levels are ωB97M-V's in SMD. Atoms are numbered by their lines in that point's own structure, and angles are in degrees.", "free_energies": "A free energy adds to each method's energy the zero-point and thermal terms of a rigid rotor and harmonic oscillator, with Grimme's free-rotor entropy for soft modes, at 1 mol/L. Each state is the lowest arrangement that was found for it, with no symmetry number or entropy of conformers, so values are for one bond. Changes of conformer and of hydrogen bonds, the moves of protons away from an intermediate's centre or within the reactants' and products' complexes, and a metal's uptake of water are all taken to be fast.", "barriers_and_rates": "The barrier is the largest rise in free energy along the path, from the separate reactants, their complex, or any intermediate that is reached before that rise's top. B3LYP-D4, with estimated thermal terms, judges which minima off the path are so reached. But where such a minimum seemed deep enough to raise the barrier, and its way in lay within about 30 kJ/mol of that top, ωB97M-V at 25 °C settles it for all methods. Every method's barrier is along the path that is lowest by ωB97M-V, which needn't be its own lowest. Rates are Eyring's, with no tunnelling or recrossing. The continuum is that of pure water at 25 °C at every temperature, which is a rough stand-in for a hot or concentrated bath, and its own entropy is counted in the energy. Bringing molecules together costs a gas's entropy here, so a barrier from the separate reactants probably grows too fast with temperature, by roughly 15 kJ/mol in 100 K, and these rates give no reliable activation energy."}, "known_errors": "These calculations missed their check against measurements, in every method. On 31 measured rates of molecules in water, ωB97M-V's barriers are 13 kJ/mol (17%) off on average, which is over a hundredfold in rate. It orders 49 of 53 clearly different pairs of molecules' rates rightly, but its differences are about as far off as the measured ones are large. Against 19 etch rates of Si, Ge and their compounds, each taken as one site's barrier, it's 27 kJ/mol (30%) off, and orders only 16 of 21 clear pairs rightly, so it doesn't predict selectivities. Its 22 activation energies are 30 kJ/mol (51%) too low on average. No molecule tested an oxidation, fluoride's attack on Si, or any bond of Si or Ge but Si–O, and nothing tested HfO₂, ZrO₂, a low-k film or any III–V compound but AlN. In our own tests, three new searches in place of the one, with an earlier and less thorough way of following them up, moved 102 barriers by 4 kJ/mol (6%) on average, 13 of them by over 10, and by at most 26. Converging and vibrating the structures again in a triple-zeta basis on every atom moved 21 smaller cases' barriers by 1.2 kJ/mol (1.4%) on average, and by at most 4. The forces leave out the grid's response. Adding it, on a finer grid, moved 34 structures' free energies by 0.3 kJ/mol on average (0.4% of a typical barrier), and by at most 3.", "separate_reactants": {"about": "The zero of every level is the cluster alone at 1 mol/L, and the etchant together with its waters at 1 mol/L, each in the continuum.", "cluster": {"centre": "Si2", "centre's_charge": 1.78, "centre's_neighbours": [{"atoms": "Si2–B1", "group": "BH₃, which leaves", "length_ang": 1.953, "bond_order": 1.0, "charge": -0.82}, {"atoms": "Si2–F3", "group": "F", "length_ang": 1.636, "bond_order": 0.61, "charge": -0.6, "hydrogen_bonds_accepted": 0, "angle_from_the_leaving_atom": 117}, {"atoms": "Si2–F4", "group": "F", "length_ang": 1.636, "bond_order": 0.61, "charge": -0.6, "hydrogen_bonds_accepted": 0, "angle_from_the_leaving_atom": 117}, {"atoms": "Si2–F5", "group": "F", "length_ang": 1.636, "bond_order": 0.61, "charge": -0.6, "hydrogen_bonds_accepted": 0, "angle_from_the_leaving_atom": 117}], "highest_filled_eV": -9.76, "lowest_empty_eV": 0.882}, "etchant_with_its_waters": {"molecules": "F⁻ + 3 H₂O", "highest_filled_eV": -11.043, "imaginary_modes_counted_as_real_per_cm": ["44i"]}}, "mechanism": "associative: the centre takes a new group, and the bond breaks afterwards", "lowest_path_found": [{"point": "the reactants' complex", "molecules": "BSiH₃F₃⁻ + F⁻ + 3 H₂O", "free_energy_at_25_C_kJ_per_mol": {"ωB97M-V": 41.8, "PBE0-D3(BJ)": 41.6, "r²SCAN-D4": 38.1, "LC-ωPBE-D3(BJ)": 46.9, "CCSD(T)": 43.2, "ωB97M-V in C-PCM": 46.4}, "energy_without_thermal_terms_by_ωB97M-V_kJ_per_mol": -19.1, "centre": "Si2", "centre's_charge": 1.75, "centre's_neighbours": [{"atoms": "Si2–B5", "group": "BH₃, which leaves", "length_ang": 1.949, "bond_order": 1.0, "charge": -0.8}, {"atoms": "Si2–F1", "group": "F", "length_ang": 1.639, "bond_order": 0.61, "charge": -0.58, "hydrogen_bonds_accepted": 1, "angle_from_the_leaving_atom": 118}, {"atoms": "Si2–F3", "group": "F", "length_ang": 1.639, "bond_order": 0.61, "charge": -0.58, "hydrogen_bonds_accepted": 1, "angle_from_the_leaving_atom": 118}, {"atoms": "Si2–F4", "group": "F", "length_ang": 1.639, "bond_order": 0.61, "charge": -0.58, "hydrogen_bonds_accepted": 1, "angle_from_the_leaving_atom": 118}]}, {"point": "saddle 1", "what": "Between the two ends of its descents, Si2–O9 forms and H18 moves from O9 to F6.", "unstable_mode_per_cm": "102i", "that_mode_mostly_changes": ["O9–H18", "F6–H18", "Si2–O9"], "free_energy_at_25_C_kJ_per_mol": {"ωB97M-V": 97.1, "PBE0-D3(BJ)": 98.7, "r²SCAN-D4": 91.1, "LC-ωPBE-D3(BJ)": 100.5, "CCSD(T)": 106.0, "ωB97M-V in C-PCM": 94.6}, "energy_without_thermal_terms_by_ωB97M-V_kJ_per_mol": 35.7, "centre": "Si2", "centre's_charge": 1.69, "centre's_neighbours": [{"atoms": "Si2–B5", "group": "BH₃, which leaves", "length_ang": 1.99, "bond_order": 0.97, "charge": -0.83}, {"atoms": "Si2–F1", "group": "F", "length_ang": 1.728, "bond_order": 0.51, "charge": -0.66, "hydrogen_bonds_accepted": 0, "angle_from_the_leaving_atom": 101}, {"atoms": "Si2–F3", "group": "F", "length_ang": 1.675, "bond_order": 0.56, "charge": -0.6, "hydrogen_bonds_accepted": 1, "angle_from_the_leaving_atom": 123}, {"atoms": "Si2–F4", "group": "F", "length_ang": 1.663, "bond_order": 0.58, "charge": -0.61, "hydrogen_bonds_accepted": 0, "angle_from_the_leaving_atom": 126}, {"atoms": "Si2–O9", "group": "OH", "length_ang": 2.011, "bond_order": 0.35, "charge": -0.78, "hydrogen_bonds_accepted": 2, "angle_from_the_leaving_atom": 93}], "other_changing_bonds": [{"atoms": "F6–H18", "length_ang": 1.122, "bond_order": 0.42}, {"atoms": "O9–H18", "length_ang": 1.233, "bond_order": 0.41}]}, {"point": "intermediate 1", "what": "an adduct", "molecules": "BSiH₄OF₃²⁻ + HF + 2 H₂O", "free_energy_at_25_C_kJ_per_mol": {"ωB97M-V": 88.6, "PBE0-D3(BJ)": 91.7, "r²SCAN-D4": 84.5, "LC-ωPBE-D3(BJ)": 92.8, "CCSD(T)": 96.0, "ωB97M-V in C-PCM": 87.3}, "energy_without_thermal_terms_by_ωB97M-V_kJ_per_mol": 17.2, "centre": "Si2", "centre's_charge": 1.7, "centre's_neighbours": [{"atoms": "Si2–B5", "group": "BH₃, which leaves", "length_ang": 2.0, "bond_order": 0.95, "charge": -0.85}, {"atoms": "Si2–F1", "group": "F", "length_ang": 1.8, "bond_order": 0.42, "charge": -0.65, "hydrogen_bonds_accepted": 1, "angle_from_the_leaving_atom": 98}, {"atoms": "Si2–F3", "group": "F", "length_ang": 1.673, "bond_order": 0.57, "charge": -0.62, "hydrogen_bonds_accepted": 0, "angle_from_the_leaving_atom": 122}, {"atoms": "Si2–F4", "group": "F", "length_ang": 1.776, "bond_order": 0.45, "charge": -0.68, "hydrogen_bonds_accepted": 0, "angle_from_the_leaving_atom": 96}, {"atoms": "Si2–O9", "group": "OH", "length_ang": 1.74, "bond_order": 0.61, "charge": -0.82, "hydrogen_bonds_accepted": 1, "angle_from_the_leaving_atom": 127}]}, {"point": "saddle 2", "what": "Between the two ends of its descents, H17 moves from F6 to B5.", "unstable_mode_per_cm": "1098i", "that_mode_mostly_changes": ["F6–H17", "B5–H17"], "free_energy_at_25_C_kJ_per_mol": {"ωB97M-V": 138.8, "PBE0-D3(BJ)": 134.3, "r²SCAN-D4": 117.4, "LC-ωPBE-D3(BJ)": 136.7, "CCSD(T)": 147.3, "ωB97M-V in C-PCM": 137.4}, "energy_without_thermal_terms_by_ωB97M-V_kJ_per_mol": 72.9, "centre": "Si2", "centre's_charge": 1.78, "centre's_neighbours": [{"atoms": "Si2–B5", "group": "BH₃, which leaves", "length_ang": 2.05, "bond_order": 0.68, "charge": -0.74}, {"atoms": "Si2–F1", "group": "F", "length_ang": 1.742, "bond_order": 0.47, "charge": -0.67, "hydrogen_bonds_accepted": 0, "angle_from_the_leaving_atom": 91}, {"atoms": "Si2–F3", "group": "F", "length_ang": 1.722, "bond_order": 0.47, "charge": -0.66, "hydrogen_bonds_accepted": 0, "angle_from_the_leaving_atom": 91}, {"atoms": "Si2–F4", "group": "F", "length_ang": 1.672, "bond_order": 0.56, "charge": -0.62, "hydrogen_bonds_accepted": 0, "angle_from_the_leaving_atom": 116}, {"atoms": "Si2–O9", "group": "OH", "length_ang": 1.704, "bond_order": 0.65, "charge": -0.88, "hydrogen_bonds_accepted": 1, "angle_from_the_leaving_atom": 137}], "other_changing_bonds": [{"atoms": "B5–H17", "length_ang": 1.569, "bond_order": 0.34}, {"atoms": "F6–H17", "length_ang": 1.18, "bond_order": 0.36}]}, {"point": "intermediate 2", "what": "an adduct", "molecules": "BSiH₅OF₃⁻ + F⁻ + 2 H₂O", "free_energy_at_25_C_kJ_per_mol": {"ωB97M-V": 21.1, "PBE0-D3(BJ)": 27.2, "r²SCAN-D4": 9.7, "LC-ωPBE-D3(BJ)": 22.1, "CCSD(T)": 23.4, "ωB97M-V in C-PCM": 21.6}, "energy_without_thermal_terms_by_ωB97M-V_kJ_per_mol": -51.2, "centre": "Si2", "centre's_charge": 1.94, "centre's_neighbours": [{"atoms": "Si2–B5", "group": "BH₄, which leaves", "length_ang": 2.206, "bond_order": 0.32, "charge": -0.36}, {"atoms": "Si2–F1", "group": "F", "length_ang": 1.679, "bond_order": 0.52, "charge": -0.64, "hydrogen_bonds_accepted": 0, "angle_from_the_leaving_atom": 85}, {"atoms": "Si2–F3", "group": "F", "length_ang": 1.694, "bond_order": 0.5, "charge": -0.62, "hydrogen_bonds_accepted": 1, "angle_from_the_leaving_atom": 85}, {"atoms": "Si2–F4", "group": "F", "length_ang": 1.655, "bond_order": 0.57, "charge": -0.61, "hydrogen_bonds_accepted": 0, "angle_from_the_leaving_atom": 122}, {"atoms": "Si2–O9", "group": "OH", "length_ang": 1.649, "bond_order": 0.75, "charge": -0.96, "hydrogen_bonds_accepted": 0, "angle_from_the_leaving_atom": 127}], "imaginary_modes_counted_as_real_per_cm": ["48i", "20i"]}, {"point": "saddle 3", "what": "Between the two ends of its descents, Si2–F6 forms and Si2–B5 breaks.", "unstable_mode_per_cm": "105i", "that_mode_mostly_changes": ["Si2–F6"], "free_energy_at_25_C_kJ_per_mol": {"ωB97M-V": 66.6, "PBE0-D3(BJ)": 80.5, "r²SCAN-D4": 56.5, "LC-ωPBE-D3(BJ)": 76.7, "CCSD(T)": 68.8, "ωB97M-V in C-PCM": 70.8}, "energy_without_thermal_terms_by_ωB97M-V_kJ_per_mol": 2.1, "centre": "Si2", "centre's_charge": 1.98, "centre's_neighbours": [{"atoms": "Si2–B5", "group": "BH₄, which leaves", "length_ang": 2.604, "bond_order": 0.18, "charge": -0.33}, {"atoms": "Si2–F1", "group": "F", "length_ang": 1.679, "bond_order": 0.53, "charge": -0.62, "hydrogen_bonds_accepted": 0, "angle_from_the_leaving_atom": 84}, {"atoms": "Si2–F3", "group": "F", "length_ang": 1.661, "bond_order": 0.55, "charge": -0.62, "hydrogen_bonds_accepted": 0, "angle_from_the_leaving_atom": 87}, {"atoms": "Si2–F4", "group": "F", "length_ang": 1.641, "bond_order": 0.6, "charge": -0.6, "hydrogen_bonds_accepted": 0, "angle_from_the_leaving_atom": 153}, {"atoms": "Si2–F6", "group": "F", "length_ang": 2.866, "bond_order": 0.07, "charge": -0.73, "hydrogen_bonds_accepted": 2, "angle_from_the_leaving_atom": 79}, {"atoms": "Si2–O9", "group": "OH", "length_ang": 1.656, "bond_order": 0.72, "charge": -0.92, "hydrogen_bonds_accepted": 0, "angle_from_the_leaving_atom": 98}]}, {"point": "the products' complex", "molecules": "SiHOF₄⁻ + BH₄⁻ + 2 H₂O", "free_energy_at_25_C_kJ_per_mol": {"ωB97M-V": -68.5, "PBE0-D3(BJ)": -52.0, "r²SCAN-D4": -73.2, "LC-ωPBE-D3(BJ)": -54.3, "CCSD(T)": -70.2, "ωB97M-V in C-PCM": -67.2}, "energy_without_thermal_terms_by_ωB97M-V_kJ_per_mol": -135.8, "centre": "Si2", "centre's_charge": 2.04, "centre's_neighbours": [{"atoms": "Si2–B5", "group": "BH₄, which leaves", "length_ang": 5.007, "bond_order": 0, "charge": -0.58}, {"atoms": "Si2–F1", "group": "F", "length_ang": 1.642, "bond_order": 0.58, "charge": -0.61, "hydrogen_bonds_accepted": 0}, {"atoms": "Si2–F3", "group": "F", "length_ang": 1.641, "bond_order": 0.58, "charge": -0.61, "hydrogen_bonds_accepted": 0}, {"atoms": "Si2–F4", "group": "F", "length_ang": 1.723, "bond_order": 0.48, "charge": -0.63, "hydrogen_bonds_accepted": 1}, {"atoms": "Si2–F6", "group": "F", "length_ang": 1.69, "bond_order": 0.52, "charge": -0.65, "hydrogen_bonds_accepted": 0}, {"atoms": "Si2–O9", "group": "OH", "length_ang": 1.645, "bond_order": 0.75, "charge": -0.95, "hydrogen_bonds_accepted": 0}]}], "barrier": {"at_25_C_kJ_per_mol": {"ωB97M-V": 138.8, "PBE0-D3(BJ)": 134.3, "r²SCAN-D4": 117.4, "LC-ωPBE-D3(BJ)": 136.7, "CCSD(T)": 147.3, "ωB97M-V in C-PCM": 137.4}, "range_over_the_methods_kJ_per_mol": 29.9, "that_range_as_percent_of_ωB97M-V's_barrier": 22, "by_ωB97M-V_it_runs": "from the separate reactants to saddle 2", "its_parts_by_ωB97M-V_kJ_per_mol": {"energy_in_a_vacuum": 361.2, "the_continuum": -288.3, "zero_point_energy": 3.9, "thermal_enthalpy": -6.1, "minus_T_times_entropy": 68.2}, "the_same_rise_by_the_structures'_B3LYP-D4_kJ_per_mol": 146.5}, "rates": [{"celsius": 25, "barrier_by_ωB97M-V_kJ_per_mol": 138.8, "log10_of_the_rate_per_second_with_1_mol_per_L_of_etchant": {"ωB97M-V": -11.5, "PBE0-D3(BJ)": -10.7, "r²SCAN-D4": -7.8, "LC-ωPBE-D3(BJ)": -11.2, "CCSD(T)": -13.0, "ωB97M-V in C-PCM": -11.3}, "log10_of_the_dilute_rate_constant_from_the_separate_reactants_by_ωB97M-V_L_per_mol_s": -11.5}, {"celsius": 80, "barrier_by_ωB97M-V_kJ_per_mol": 150.8, "log10_of_the_rate_per_second_with_1_mol_per_L_of_etchant": {"ωB97M-V": -9.4, "PBE0-D3(BJ)": -8.8, "r²SCAN-D4": -6.3, "LC-ωPBE-D3(BJ)": -9.1, "CCSD(T)": -10.7, "ωB97M-V in C-PCM": -9.2}}], "net_reaction": {"about": "That bond's reaction with the neutral reagent, between separate molecules in the continuum with no explicit water, each at 1 mol/L but for water, which is pure. Against eight measured equilibria, ωB97M-V's net reactions are 28 kJ/mol (109%) too favourable for the four in which HF replaces a borate's OH, and 6 (47%) off on average for the rest. Against the NBS tables (Wagman et al., J. Phys. Chem. Ref. Data 11, Suppl. 2, 1982), ωB97M-V in SMD hydrates a lone HF 14 kJ/mol (43%) too weakly, and a water 4 kJ/mol (16%) too strongly, which by itself makes the side with HF too high.", "smiles": "F + [BH3-][Si](F)(F)F >> F[Si](F)(F)F + [BH4-]", "free_energy_at_25_C_kJ_per_mol": {"ωB97M-V": -61.2, "PBE0-D3(BJ)": -50.5, "r²SCAN-D4": -69.9, "LC-ωPBE-D3(BJ)": -51.6, "CCSD(T)": -68.9, "ωB97M-V in C-PCM": -55.0}, "energy_without_thermal_terms_by_ωB97M-V_kJ_per_mol": -56.2}, "other_saddles_or_held_points": {"about": "These are the structures' own B3LYP-D4 energies, with no thermal terms, above the reactants' complex. None is on the paths above.", "list": [{"between": ["the reactants' complex", "an adduct"], "is_a_saddle": true, "energy_kJ_per_mol": 27.7, "changing_bonds_ang": ["Si–F 2.26"]}, {"between": ["the products' complex", "an adduct"], "is_a_saddle": true, "energy_kJ_per_mol": 87.4, "changing_bonds_ang": ["Si–B 2.55"]}, {"between": ["an adduct", "an adduct"], "is_a_saddle": true, "energy_kJ_per_mol": 115.6, "changing_bonds_ang": ["B–H 1.50", "O–H 1.38"]}]}, "starts_in_the_search": 7830, "doubts": ["With a charge of -2, the continuum's errors are likely to be much larger than usual."], "series": ["SiF₃ bound to a dopant, in which what changes is the group that leaves", "SiF₃–BH₃⁻ with each etchant"], "structures_ang": {"the separate cluster": ["B -0.414 -0.842 -0.609", "Si 0.307 0.628 0.454", "F 0.522 0.365 2.055", "F 1.786 1.196 0.044", "F -0.547 2.022 0.493", "H 0.367 -1.788 -0.513", "H -0.500 -0.452 -1.773", "H -1.520 -1.128 -0.151"], "the reactants' complex": ["F 1.318 -0.781 0.626", "Si -0.046 -1.583 0.197", "F -0.254 -1.003 -1.323", "F -1.169 -0.699 1.000", "B -0.074 -3.516 0.442", "F 0.069 3.192 -0.414", "O 0.466 1.620 -2.454", "O -2.083 2.069 0.531", "O 1.768 2.074 1.213", "H -1.170 -3.919 0.056", "H 0.842 -3.985 -0.229", "H 0.088 -3.734 1.642", "H 0.229 0.740 -2.122", "H 0.312 2.229 -1.679", "H -1.262 2.505 0.170", "H -1.812 1.154 0.708", "H 1.654 1.125 1.046", "H 1.124 2.513 0.591"], "saddle 1": ["F -2.436 1.326 0.575", "Si -0.861 0.885 0.016", "F -1.533 -0.449 -0.742", "F -0.449 0.494 1.579", "B -0.315 2.535 -0.955", "F 2.791 0.892 0.653", "O 1.118 -2.556 0.643", "O -1.636 -2.972 0.576", "O 0.883 -0.044 -0.359", "H -1.271 3.299 -1.132", "H 0.191 2.221 -2.040", "H 0.548 3.092 -0.264", "H -1.830 -2.135 0.118", "H 1.045 -1.636 0.274", "H 1.052 -0.047 -1.313", "H -0.656 -2.934 0.674", "H 1.483 -2.437 1.533", "H 1.876 0.466 0.164"], "intermediate 1": ["F 0.823 0.109 1.479", "Si 0.581 1.378 0.226", "F 1.568 2.345 1.169", "F 0.760 2.583 -1.067", "B -1.414 1.477 0.315", "F 2.237 -1.964 -0.702", "O 0.005 -2.392 0.981", "O -1.948 -1.568 -0.866", "O 1.523 0.327 -0.793", "H -1.743 2.652 0.531", "H -1.869 1.169 -0.800", "H -1.902 0.742 1.180", "H 0.225 -1.476 1.271", "H 0.751 -2.598 0.389", "H -1.940 -0.603 -0.707", "H -1.287 -1.913 -0.222", "H 1.700 0.716 -1.663", "H 1.932 -0.984 -0.720"], "saddle 2": ["F 1.072 2.303 0.805", "Si -0.140 1.370 -0.029", "F -1.405 0.492 -0.800", "F -1.121 2.725 -0.024", "B 1.074 1.162 -1.667", "F 1.782 -0.925 -0.153", "O -1.804 -1.813 1.667", "O 0.093 -3.036 -0.016", "O -0.472 0.510 1.404", "H 2.257 1.468 -1.615", "H 0.786 0.360 -2.544", "H 0.429 2.196 -1.871", "H -1.359 -0.929 1.572", "H -2.671 -1.703 1.248", "H -0.624 -2.689 0.559", "H 0.719 -2.281 -0.089", "H 1.270 0.048 -0.581", "H 0.116 0.744 2.135"], "intermediate 2": ["F -1.428 2.473 0.940", "Si -0.247 1.499 0.249", "F 1.150 0.728 -0.319", "F -0.498 2.182 -1.237", "B 1.104 2.395 1.744", "F -0.411 -2.210 -0.375", "O -2.130 -4.076 -0.847", "O 1.213 -1.381 -2.231", "O -1.154 0.131 0.413", "H 0.677 3.178 2.565", "H 2.277 2.088 1.776", "H 0.875 2.877 0.613", "H -1.451 -3.363 -0.670", "H 0.588 -1.775 -1.563", "H -1.621 -4.818 -1.205", "H 1.402 -0.514 -1.833", "H 0.448 1.333 1.878", "H -0.794 -0.748 0.101"], "saddle 3": ["F -1.248 0.921 0.987", "Si 0.112 1.210 0.046", "F 1.401 1.099 -0.997", "F 1.087 1.028 1.354", "B -1.354 0.285 -1.897", "F 0.617 -1.601 0.283", "O 3.122 -1.522 0.748", "O -1.154 -1.786 2.114", "O -0.136 2.827 -0.208", "H -0.683 -0.125 -2.830", "H -2.261 -0.450 -1.541", "H -1.671 1.455 -1.987", "H 3.449 -2.414 0.566", "H 2.132 -1.564 0.563", "H -1.526 -0.891 2.075", "H -0.443 -1.753 1.403", "H -0.919 3.196 0.225", "H -0.524 0.085 -0.903"], "the products' complex": ["F 2.611 -2.263 2.031", "Si 1.558 -1.905 0.823", "F 0.120 -2.696 0.834", "F 0.856 -0.722 1.860", "B -1.760 0.853 -1.718", "F 2.224 -3.150 -0.107", "O -1.515 0.693 1.666", "O 1.004 1.791 -0.198", "O 1.926 -0.795 -0.335", "H -2.431 1.334 -0.792", "H -1.244 -0.213 -1.362", "H -0.876 1.666 -2.041", "H -1.725 0.791 0.716", "H -0.689 0.171 1.684", "H 1.610 0.129 -0.187", "H 0.257 1.706 -0.832", "H -2.494 0.667 -2.697", "H 0.568 1.943 0.655"]}, "run_times": ["search by a learned potential (OrbMol-v2) plus a model of solvation, 2 runs (10 to 18 atoms): 170 to 935 s each on 16 vCPUs (AMD EPYC, Intel Xeon).", "convergence of saddles, with the descents to their ends, by B3LYP-D4 in C-PCM water, in PySCF, 6 runs (18 atoms): 291 to 564 s each on 8 vCPUs (AMD EPYC, Intel Xeon).", "relaxation of the lowest candidates by B3LYP-D4 in C-PCM water, in PySCF, 4 runs (18 atoms): 231 to 300 s each on 8 vCPUs (AMD EPYC).", "vibrations by B3LYP-D4 in C-PCM water, in PySCF, 7 runs (18 atoms): 217 to 358 s each on 16 vCPUs (AMD EPYC, Intel Xeon).", "def2-TZVPD single points in PySCF, in four functionals in SMD water, and in ωB97M-V also in C-PCM and a vacuum, 13 runs (2 to 18 atoms): 11 to 399 s each on 4 vCPUs (AMD EPYC, Intel Xeon).", "search by a learned potential (OrbMol-v2) plus a model of solvation, 4 runs (2 to 8 atoms): 11 to 31 s each on 4 vCPUs (AMD EPYC, Intel Xeon).", "relaxation of the lowest candidates by B3LYP-D4 in C-PCM water, in PySCF, 5 runs (2 to 10 atoms): 12 to 149 s each on 4 vCPUs (AMD EPYC, Intel Xeon).", "vibrations by B3LYP-D4 in C-PCM water, in PySCF, 5 runs (2 to 10 atoms): 7 to 75 s each on 4 vCPUs (AMD EPYC, Intel Xeon)."]}